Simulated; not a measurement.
{"formula": "RbPt2Se3", "space_group": "R-3m", "property": "effective masses", "method": {"name": "r²SCAN+rVV10 without spin–orbit coupling or phonons, as the bare bands' conductivity masses, averaged over each edge's carriers at 300 K", "program": "The DFT code and BoltzTraP2 26.3.1", "known_error": "In our tests against HSE06 with spin–orbit coupling, r²SCAN's mean masses were 8% off for the electrons of 12 semiconductors and 13% off for the holes of nine, which were mostly too light."}, "notes": ["A carrier's mass is the harmonic mean over directions.", "The distance to the next band is the least at one k-point, among the states within 0.1 eV of the edge.", "Spin–orbit coupling on its heavy atoms can change the masses markedly.", "Coordinates of k are in the reciprocal axes of the conventional cell.", "The remaining notes are on the crystal's structure and ground state.", "The gap in r²SCAN+rVV10 is typically 20 to 30% too narrow, by our tests.", "With spin–orbit coupling a gap in r²SCAN+rVV10 is usually too narrow, so it needn't be nearer the real one than the gap without."], "values": {"electron_mass_mₑ": 0.39, "electron_masses_by_direction_mₑ": {"in the ab plane": 0.33, "along c": 0.66}, "electron_density_of_states_mass_mₑ": 0.88, "effective_density_of_conduction_states_at_300_K_per_cm3": 2.1e+19, "conduction_bottom_at": "zone-boundary point k = (0, 0.5, 1)", "distance_to_the_next_conduction_band_eV": 0.43, "hole_mass_mₑ": 1.5, "hole_masses_by_direction_mₑ": {"in the ab plane": 1.4, "along c": 1.8}, "hole_density_of_states_mass_mₑ": 5.3, "effective_density_of_valence_states_at_300_K_per_cm3": 3.1e+20, "valence_top_at": "zone-boundary point k = (0, 0.5, 1)", "distance_to_the_next_valence_band_eV": 0.14}, "structure": {"cell": {"a": 7.387, "c": 19.98}, "sites": [["Rb", "6c", 0, 0, 0.1999], ["Pt", "3a", 0, 0, 0], ["Pt", "9e", 0.5, 0, 0], ["Se", "18h", 0.1626, 0.8374, 0.6038]], "relaxed_in": "r²SCAN+rVV10", "starting_structure": "a calculated one from the Materials Project"}, "ground_state": {"method": "r²SCAN+rVV10", "program": "dft", "energy_above_hull_meV_per_atom": 0, "magnetic_order": "none"}, "run_times": {"this_property": ["r²SCAN+rVV10 single point with band energies (12 atoms, 3×3×3 k-mesh, bands at 28 k-points): 16 s on 4 vCPUs (AMD EPYC).", "r²SCAN+rVV10 single point with band energies, 5 runs (12 atoms, 3×3×3 k-mesh): from 12 s (bands at 100 k-points) to 21 s (bands at 320 k-points) on 16 vCPUs (AMD EPYC), summing to 87 s.", "BoltzTraP2, band interpolation and Boltzmann transport (12 atoms, 6 bands, 526 irreducible k-points): 17 s on 4 vCPUs (Intel Xeon).", "Together these used 25 vCPU-minutes."]}}